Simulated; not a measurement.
{"step": "MoO2Cl2* → MoO2Cl* + Cl*", "covered_by": "H*, 6 in the cell, or 5.3 a nm²", "face": "Mo(110)", "about": "Part of a network of reactions for the thermal atomic layer deposition of Mo on itself. The slab was cut from the crystal at rev-vdW-DF2's lattice (a = 3.149 Å), and is 6.7 Å thick, with its lowest 50% of atoms held. In rev-vdW-DF2's tests of this slab with Cl, CO and an adatom, a finer k-mesh than the energies' moved an energy of adsorption by up to 0.03 eV (1.5%), a wider cell (where the site was the same) by 0.02 eV (0.8%), and more held layers by 0.02 eV (0.9%), where the percentages are of those energies' mean size. ", "method": "Plane-wave PAW DFT in our DFT code. rev-vdW-DF2 made the structures and vibrations, from starts that learned potentials proposed, and r²SCAN+rVV10, optB88-vdW and RPBE are single points on those structures. optB88-vdW is close kin to rev-vdW-DF2, so their agreement shows little. RPBE has no dispersion, so it binds large fragments too weakly, to the slab and to each other. A star marks what is adsorbed. Energies are electronic, with no zero-point energy unless they say so. PET-MAD ran with D3 dispersion. The slab is Mo64, with its lowest 32 atoms held, in a cell of 1.12 nm² by 22.5 Å, with a dipole correction. Its k-mesh is 2×2 shifted for structures and 3×3 for energies, which are extrapolated from a Gaussian smearing of 0.2 eV. Each energy had a search for lower electronic states. rev-vdW-DF2's also tested for a magnet, and the other methods have spin only where it found one. In a bond or a structure the slab's atoms are marked (s) and the layer's (l), and z is from the slab's highest atom under the layer alone. Atoms count as bonded within 1.22 times the sum of their covalent radii plus 0.1 Å, and hollows of different stacking aren't told apart. Wavenumbers are with the slab held still, so by the reduced mass the stretch of a bond to one of its atoms is too low, by up to about half where that atom is much the lighter. The layer is held still too, so the stretch of a heavy atom's bond to one of its light atoms can be several times too low. The layer's copies are spectators, and whatever the equation names is added to them. Every structure has that same count, which stay whole on the slab but are arranged anew, and its energy is taken against the layer alone, as its own search arranged it, which needn't be the lowest way. What is added can squeeze the spectators into the rest of a small cell, which can cost more than on a wide face at this coverage. Only a metal atom that is added, bare or in a complex, may bond to spectators, and not if one of its ligands is their like. Any other bond to one counts as another species, and so as another step. Whether such a layer would form, or last at a process's temperature, isn't tested here. Each reactant and product is at its lowest found, in a cell of its own with the whole layer. But MoO2Cl2* was sought by landing the free molecule, so a lower form may lie behind a barrier. A path may pass through such a form, and the values still count from the given one.", "the_layer_alone_in_rev-vdW-DF2": {"copies_by_their_bonds": {"H to 3 Mo": 6}}, "search": "The learned potential PET-MAD began 18 scans and 40 guesses with the bonds half made, tried tops in 80 further arrangements of the spectators, and refined the lowest. DFT tried 4 of its lowest paths, and a lower one may exist. Moves between sites, of the spectators too, are taken to be faster than the step.", "known_errors": ["Against 15 barriers of small molecules on Ru, Rh, Ir and NiAl, derived from measurements (three are those of functionals that match molecular beams, one of them RPBE), the mean absolute error was 0.41 eV (46% of the mean size) in rev-vdW-DF2, 0.50 (55%) in r²SCAN+rVV10, 0.35 (39%) in optB88-vdW and 0.16 (18%) in RPBE. On average rev-vdW-DF2 put the 7 from the gas 0.56 eV (77%) too low, the 5 splittings on the surface 0.29 eV (31%) too low and the 3 recombinations 0.28 eV (22%) too high. In rev-vdW-DF2, 29 differences between them of over 0.2 eV (0.87 on average) were 58% off, and 86% had the right sign. So rev-vdW-DF2 missed our pass mark (0.2 eV and 25%, with differences under 50% off and 85% right in sign). RPBE met it. Trends between faces are barely tested. No measured case had a halogen, a precursor or a large ligand, or was on Mo or a silicide.", "In all 26 whole reactions that were checked against tabulated enthalpies (of metal halides, carbonyls and RuO₄), all four methods put the way from the gaseous precursor to the film too far uphill, by a mean 1.6 to 1.9 eV a molecule (47% to 57% of the mean size). Their spread doesn't show this error, and how it's shared among the steps is unknown.", "That check is of clean faces. Among spectators only two values were checked, water's binding among O on Ru and CO's barrier to burning among O on Rh (with 0.44 of a layer, against the measured 0.5), and the mean absolute error was 0.18 eV (20% of the mean size) in rev-vdW-DF2, 0.33 (37%) in r²SCAN+rVV10, 0.18 (21%) in optB88-vdW and 0.27 (30%) in RPBE. These are too few for a pass.", "A lower arrangement may exist. A fragment that is no step's reactant has seldom had such a start.", "Of 161 random states and tops on covered faces, a search twice as long from another seed found one lower by over 0.1 eV for 29 (18%), by 1.12 eV at most, and only a higher one for 25. It found one for 1 of the 2 that had none.", "In 14 random cases with no spin in the narrower cells, VASP's r²SCAN+rVV10 gave the saddles' heights over their two ends within 0.008 eV of this program's on average (1.0% of their mean size), and 0.04 eV at worst."], "outcome": "The top is a saddle that was converged on DFT's forces, with a negative curvature along its mode. DFT relaxations from its two sides gave the structures before and after it. Those could stop at 0.05 eV/Å, so either may be a shelf and no true minimum.", "top_above_the_reactants_eV": {"covered": {"rev-vdW-DF2": 0.44, "r²SCAN+rVV10": 0.43, "optB88-vdW": 0.46, "RPBE": 0.48, "range": "0.05 eV, 11% of their mean size (0.03 eV without RPBE)"}}, "top_above_the_free_molecule_eV": {"covered": {"rev-vdW-DF2": -4.45, "r²SCAN+rVV10": -5.01, "optB88-vdW": -4.43, "RPBE": -2.35, "range": "2.66 eV, 66% of their mean size (0.58 eV without RPBE)", "signs": "agree"}, "clean": {"rev-vdW-DF2": -4.68, "r²SCAN+rVV10": -5.19, "optB88-vdW": -4.69, "RPBE": -2.68}}, "entrance": "PET-MAD pressed the molecule through the layer onto the slab and lifted it off in several ways, and DFT relaxed only the highest point of the lowest one or two, with the height of its centre held and springs that keep its bonds from stretching far, which can raise it. A point whose layer then moved by over 0.8 Å is passed over, so the easiest way in may be lower. It lay 2.0 Å from the slab, and at -0.80 eV against the free molecule in rev-vdW-DF2. So no clear barrier over the gas was seen, but the potential may hide one further in. In rev-vdW-DF2 it takes 1.3 eV/Å to hold it there, so it's on a steep slope, and the top lies elsewhere. The layer moved by up to 0.5 Å in that relaxation, so a point further in may lie higher.", "rates": {"about": "By transition-state theory, at kT/h over the highest in free energy of the top and the two sides, with no tunnelling, diffusion or count of equivalent paths. Where two fragments meet, a constant is per site, and is to be multiplied by both coverages. The adsorbate's atoms vibrate harmonically on a rigid slab, with imaginary modes and those under 50 cm⁻¹ raised to that, which understates the entropy of what is loosely bound. They leave out the layer's own vibrations and the entropy of its arrangements. The products apart have no energy here, so no rise to them is counted.", "°C": [200, 300, 400], "forward": {"rev-vdW-DF2_zero_point_change_to_the_top_eV": -0.02, "rev-vdW-DF2_prefactor_over_the_top_at_300_°C_per_s": "5.5e+12", "log10_rate_constant_per_s": {"rev-vdW-DF2": [8.3, 9.1, 9.6], "r²SCAN+rVV10": [8.3, 9.1, 9.7], "optB88-vdW": [8.1, 8.9, 9.5], "RPBE": [7.8, 8.7, 9.3], "range": [0.5, 0.4, 0.4], "range_without_RPBE": [0.2, 0.2, 0.2]}}, "from_the_gas": {"about": "Of an ideal gas that is trapped at every collision, and then either leaves or takes this step, on 15 sites a nm². It assumes a free way to where the path begins, which may be a ready hole in the layer, so the real chance may be orders of magnitude lower.", "collisions_per_site_and_s_at_10_Pa": [5700.0, 5200.0, 4800.0], "log10_chance_per_collision_if_the_way_in_is_free": {"rev-vdW-DF2": [0.0, 0.0, 0.0], "r²SCAN+rVV10": [0.0, 0.0, 0.0], "optB88-vdW": [0.0, 0.0, 0.0], "RPBE": [0.0, 0.0, 0.0], "range": [0.0, 0.0, 0.0], "range_without_RPBE": [0.0, 0.0, 0.0]}}}, "in_rev-vdW-DF2": {"apart": {"MoO2Cl2*": "Mo to 4 Mo; Cl to 2 Mo; Cl to 1 Mo; O to 3 Mo; O to 2 Mo"}, "along_the_path": {"before": {"eV_against_the_top_on_the_structures_mesh": -0.42, "parting_Mo1–Cl3_Å": 2.47, "bonded": "Mo to 4 Mo; Cl to 2 Mo; Cl to 1 Mo; O to 3 Mo; O to 2 Mo"}, "top": {"eV_against_the_top_on_the_structures_mesh": 0.0, "parting_Mo1–Cl3_Å": 3.09, "bonded": "Mo to 4 Mo; Cl to 2 Mo (×2); O to 3 Mo; O to 2 Mo"}, "after": {"eV_against_the_top_on_the_structures_mesh": -0.28, "parting_Mo1–Cl3_Å": 3.89, "bonded": "Mo to 4 Mo; Cl to 2 Mo; Cl to 3 Mo; O to 3 Mo; O to 2 Mo"}}, "at_the_top": {"bonds_to_the_slab_Å": {"Mo1–Mo(s)": [2.27, 2.68, 2.97, 3.37], "Cl2–Mo(s)": [2.58, 2.73], "Cl3–Mo(s)": [2.59, 2.65], "O4–Mo(s)": [2.1, 2.17, 2.18], "O5–Mo(s)": [2.08, 2.12]}, "own_bonds_Å": {"Mo1–Cl2": 2.55, "Mo1–O4": 2.09, "Mo1–O5": 2.01}, "bader_charge_e": -2.35, "bader_charges_e": {"Mo1": 1.03, "Cl2": -0.6, "Cl3": -0.61, "O4": -1.11, "O5": -1.07}, "work_function_eV": {"the_layer_alone": 4.86, "with_it": 4.7}, "wavenumbers_cm-1": "123i 87 101 113 124 152 198 226 240 258 294 385 401 445 500", "to_the_nearest_spectators_Å": ["Cl3–H(l) 3.34", "Cl3–H(l) 3.43", "Cl3–H(l) 3.45"], "structure_Å": "Mo1 0.00 0.00 1.85; Cl2 -1.58 -1.95 2.33; Cl3 2.34 -2.00 2.15; O4 -1.81 0.94 1.38; O5 0.96 1.76 1.71; Mo(s) 0.45 -0.80 -0.22; Mo(s) -0.40 1.98 0.09; Mo(s) 2.25 1.78 0.08; Mo(s) -2.30 -0.79 0.14; Mo(s) -1.33 -3.28 -0.03; Mo(s) 1.40 -3.29 0.04; Mo(s) 3.16 -0.75 0.04; Mo(s) -3.14 1.83 0.02; H(l) 4.64 0.18 1.09; H(l) 0.98 -4.97 1.09; H(l) 5.60 -2.44 1.11"}}, "doubts": ["Some of these results are doubtful; see the notes after them."], "notes_on_the_results": {"doubts": ["On PET-MAD 13 of 56 starts of MoO2Cl2* broke up, so it may split where it reaches the slab, as most of those starts put it in a ready hole in the layer. Its state is only the lowest that stayed whole.", "On PET-MAD 51 of 64 starts of MoO2Cl2* on the clean face broke up, so it may split as it lands. Its state is only the lowest that stayed whole."]}, "run_times": ["a search for a fragment's layers with the learned potential PET-MAD (90 atoms): 822 s on 16 vCPUs (AMD EPYC).", "anneals by molecular dynamics, and relaxations with a learned potential, and not DFT (70 atoms): 67 s on one shared H100.", "relaxations with a learned potential, and not DFT (70 atoms): 1 s on one shared H100.", "rev-vdW-DF2 relaxation of a slab in our DFT code, 5 runs (70 atoms): 33 to 166 s each on 16 vCPUs (AMD EPYC, Intel Xeon).", "rev-vdW-DF2 single point on a slab in our DFT code, with a search for lower electronic states, 3 runs (70 to 75 atoms): 25 to 414 s each on 16 vCPUs (AMD EPYC).", "a search for a fragment's poses with the learned potential PET-MAD (69 atoms): 303 s on 16 vCPUs (AMD EPYC).", "a search for a step's saddles with the learned potential PET-MAD, 3 runs (69 to 75 atoms): 402 to 985 s each on 16 vCPUs (AMD EPYC).", "a search for a fragment's poses among spectators with the learned potential PET-MAD (75 atoms): 317 s on 16 vCPUs (AMD EPYC).", "rev-vdW-DF2 search for a saddle and its ends in our DFT code, with the learned potential PET-MAD choosing the steps (75 atoms): 1,945 s on 16 vCPUs (AMD EPYC).", "r²SCAN+rVV10 single point on a slab in our DFT code, with a search for lower electronic states, 2 runs (70 to 75 atoms): 101 to 208 s each on 16 vCPUs (AMD EPYC).", "optB88-vdW single point on a slab in our DFT code, with a search for lower electronic states, 2 runs (70 to 75 atoms): 54 to 70 s each on 16 vCPUs (AMD EPYC).", "RPBE single point on a slab in our DFT code, with a search for lower electronic states, 2 runs (70 to 75 atoms): 43 to 49 s each on 16 vCPUs (AMD EPYC).", "rev-vdW-DF2 force constants of an adsorbate by finite differences in our DFT code (75 atoms): 549 s on 16 vCPUs (AMD EPYC)."]}